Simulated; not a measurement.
{"formula": "Ba2FeTiO6", "space_group": "P3m1", "property": "electric field gradients and quadrupole couplings", "method": {"name": "r²SCAN+U (U = 2.5 eV on Fe and 1.4 eV on Ti)", "program": "dft", "known_error": "In our tests on 74 crystals, none a known magnet or with a U, 83 quadrupole couplings lay typically 10% from the measured ones, but small ones can be far off, and in four salts with nearly degenerate d orbitals Fe's Mössbauer splittings were mostly 1.6 to 3 times too large."}, "notes": ["The gradients are for atoms at rest. Vzz is the tensor's principal value of largest size. A coupling is the size of eQVzz/h, for the isotope's tabulated quadrupole moment Q (Stone, IAEA, INDC(NDS)-0833, 2021). A site's number counts its element's sites in the structure's order.", "The gradients are those of the magnetic state, whose order, uneven filling of the orbitals or slight distortion can give a site a gradient or an asymmetry that the structure's symmetry forbids. Where it makes a site's atoms differ, the largest is given. An NQR line leaves out the hyperfine field of that order, which would split it.", "The remaining notes are on the crystal's structure and ground state.", "r²SCAN+U can choose the wrong magnetic order, or give one to a crystal that really has none."], "caution": "The crystal's structure or ground state is in some doubt; see the notes after the results.", "values": {"sites": {"Ba1": {"Vzz_1e21_V_per_m2": 3.64, "asymmetry": 0.0, "isotope": "137Ba", "quadrupole_coupling_size_MHz": 20.8, "highest_NQR_line_MHz": 10.4}, "Ba2": {"Vzz_1e21_V_per_m2": 0.95, "asymmetry": 0.0, "isotope": "137Ba", "quadrupole_coupling_size_MHz": 5.42, "highest_NQR_line_MHz": 2.71}, "Ba3": {"Vzz_1e21_V_per_m2": 2.26, "asymmetry": 0.0, "isotope": "137Ba", "quadrupole_coupling_size_MHz": 12.9, "highest_NQR_line_MHz": 6.43}, "Ba4": {"Vzz_1e21_V_per_m2": 7.26, "asymmetry": 0.0, "isotope": "137Ba", "quadrupole_coupling_size_MHz": 41.4, "highest_NQR_line_MHz": 20.7}, "Ba5": {"Vzz_1e21_V_per_m2": 2.18, "asymmetry": 0.0, "isotope": "137Ba", "quadrupole_coupling_size_MHz": 12.4, "highest_NQR_line_MHz": 6.21}, "Ba6": {"Vzz_1e21_V_per_m2": 1.44, "asymmetry": 0.0, "isotope": "137Ba", "quadrupole_coupling_size_MHz": 8.21, "highest_NQR_line_MHz": 4.1}, "Fe1": {"Vzz_1e21_V_per_m2": 0.13, "asymmetry": 0.0}, "Fe2": {"Vzz_1e21_V_per_m2": -1.18, "asymmetry": 0.0}, "Fe3": {"Vzz_1e21_V_per_m2": -1.2, "asymmetry": 0.0}, "Ti1": {"Vzz_1e21_V_per_m2": 0.05, "asymmetry": 0.0, "Vzz_axis": "along c", "isotope": "49Ti", "quadrupole_coupling_size_MHz": 0.292, "highest_NQR_line_MHz": 0.063}, "Ti2": {"Vzz_1e21_V_per_m2": 1.37, "asymmetry": 0.0, "Vzz_axis": "along c", "isotope": "49Ti", "quadrupole_coupling_size_MHz": 8.18, "highest_NQR_line_MHz": 1.75}, "Ti3": {"Vzz_1e21_V_per_m2": 0.75, "asymmetry": 0.0, "Vzz_axis": "along c", "isotope": "49Ti", "quadrupole_coupling_size_MHz": 4.47, "highest_NQR_line_MHz": 0.959}, "O1": {"Vzz_1e21_V_per_m2": 11.7, "asymmetry": 0.45, "isotope": "17O", "quadrupole_coupling_size_MHz": 7.27, "highest_NQR_line_MHz": 2.1}, "O2": {"Vzz_1e21_V_per_m2": 9.05, "asymmetry": 0.4, "isotope": "17O", "quadrupole_coupling_size_MHz": 5.6, "highest_NQR_line_MHz": 1.63}, "O3": {"Vzz_1e21_V_per_m2": 1.94, "asymmetry": 0.09, "isotope": "17O", "quadrupole_coupling_size_MHz": 1.2, "highest_NQR_line_MHz": 0.359}, "O4": {"Vzz_1e21_V_per_m2": 5.76, "asymmetry": 0.02, "isotope": "17O", "quadrupole_coupling_size_MHz": 3.57, "highest_NQR_line_MHz": 1.07}, "O5": {"Vzz_1e21_V_per_m2": 3.34, "asymmetry": 0.09, "isotope": "17O", "quadrupole_coupling_size_MHz": 2.07, "highest_NQR_line_MHz": 0.619}, "O6": {"Vzz_1e21_V_per_m2": 9.7, "asymmetry": 0.03, "isotope": "17O", "quadrupole_coupling_size_MHz": 6.0, "highest_NQR_line_MHz": 1.8}}}, "structure": {"cell": {"a": 5.695, "c": 14.006}, "sites": [["Ba", "1a", 0, 0, 0], ["Ba", "1a", 0, 0, 0.3182], ["Ba", "1b", "1/3", "2/3", 0.4997], ["Ba", "1b", "1/3", "2/3", 0.8108], ["Ba", "1c", "2/3", "1/3", 0.1604], ["Ba", "1c", "2/3", "1/3", 0.6538], ["Fe", "1a", 0, 0, 0.566], ["Fe", "1a", 0, 0, 0.7563], ["Fe", "1b", "1/3", "2/3", 0.2533], ["Ti", "1b", "1/3", "2/3", 0.0597], ["Ti", "1c", "2/3", "1/3", 0.4054], ["Ti", "1c", "2/3", "1/3", 0.9037], ["O", "3d", 0.1477, 0.8523, 0.6517], ["O", "3d", 0.1838, 0.8162, 0.1626], ["O", "3d", 0.4998, 0.5002, 0.9919], ["O", "3d", 0.5032, 0.4968, 0.3317], ["O", "3d", 0.8293, 0.1707, 0.83], ["O", "3d", 0.8374, 0.1626, 0.4924]], "relaxed_in": "r²SCAN+U (U = 2.5 eV on Fe and 1.4 eV on Ti)", "starting_structure": "a calculated one from the Materials Project"}, "ground_state": {"method": "r²SCAN+U", "program": "dft", "energy_above_hull_meV_per_atom": 32, "magnetic_order": "ferrimagnetic"}, "notes_on_the_results": {"notes": ["At Ba1, Ba2, Ba3, Ba4, Ba5, Ba6, Fe1, Fe2, Fe3, O1, O2, O3, O4, O5 and O6, a coarser mesh of k-points may change the gradient by up to a quarter, or by 0.04 × 10²¹ V/m² where it is small.", "The remaining notes are on the crystal's structure and ground state.", "The crystal lies 32 meV per atom above another structure of this formula, one from our own calculations in space group R3m.", "The Fe ions lie on a symmetry axis and, by a rough count from the net moment, may have their d level partly filled, and no run started from a Jahn–Teller distortion that alternates from ion to ion. So r²SCAN+U could have missed a gap that needs such a distortion, or an order of the orbitals or charges.", "The electrons with a U may settle in several states, and this is the lowest that a search found in this cell.", "The ground state's Fermi level lies about 0.1 eV below a gap of about 0.5 eV, with 1 hole between them for every 30 atoms.", "The crystal comes out as a metal with its U, which suits insulators: a U favours moments, and an order of charges or orbitals that would open a gap can be missed."]}, "run_times": {"this_property": ["r²SCAN+U single point with electric field gradients, 2 runs (30 atoms, spin-polarised): 69 s (243 k-points) and 98 s (144 k-points) on 16 vCPUs (AMD EPYC)."]}}